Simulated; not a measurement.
{"formula": "Fr2VCl5", "space_group": "P4/mmm", "property": "magnetic ground state among collinear orders", "method": {"name": "r²SCAN+U+rVV10 (U = 1 eV on V)", "program": "dft", "known_error": "On oxides and halides with a U in our tests, it told rightly whether a magnet has a net moment or is an antiferromagnet in 158 of 184, missed measured ordered moments by 0.3 μB on average, and gave an order to 10 of 11 that really have none."}, "notes": ["The moments are spins alone, and a site's is that within a sphere whose radius is about 0.4 of its atom's shortest bond.", "The values with spin–orbit coupling rest on a further run, with no atom moved and the spins started along c. All the others leave it out.", "Nearly all the compounds of Fr from which the hull is built are copies of like elements' compounds, so a missing competing phase is likelier than usual.", "In our tests on five chlorides and bromides, the gap in r²SCAN with a U was up to 1.5 eV too narrow."], "caution": "Some of these results are doubtful; see the notes after them.", "values": {"magnetic_order": "antiferromagnetic", "kind_of_order_is_decided_in_this_method": true, "net_moment_μB_per_formula_unit": 0.0, "site_moments_μB": {"V": [1.76, -1.76]}, "with_spin_orbit": {"sizes_of_spin_moments_μB": {"V": 1.76}}, "without_it_on_the_same_k_points": {"sizes_of_spin_moments_μB": {"V": 1.76}}, "list_of_orders": [{"order": "the ground state's order (spins opposed in all of the V–V pairs at 4.99 Å and all at 7.37 Å)", "energy_meV_per_magnetic_atom": -8.2}, {"order": "spins opposed in all of the V–V pairs at 4.99 Å and half at 7.37 Å", "energy_meV_per_magnetic_atom": -8.2}, {"order": "spins opposed in all of the V–V pairs at 4.99 Å and none at 7.37 Å", "energy_meV_per_magnetic_atom": -8.1}, {"order": "spins opposed in none of the V–V pairs at 4.99 Å and all at 7.37 Å", "energy_meV_per_magnetic_atom": -0.1}, {"order": "parallel spins", "energy_meV_per_magnetic_atom": 0}]}, "structure": {"cell": {"a": 7.366, "c": 4.987}, "sites": [["Fr", "2e", 0, 0.5, 0.5], ["V", "1a", 0, 0, 0], ["Cl", "1b", 0, 0, 0.5], ["Cl", "4j", 0.2273, 0.2273, 0]], "relaxed_in": "r²SCAN+U+rVV10 (U = 1 eV on V)", "starting_structure": "a guess, made by putting other elements into another crystal's structure, with its cell estimated from like compounds, by learned potentials and a fit to DFT's volumes"}, "ground_state": {"method": "r²SCAN+U+rVV10", "program": "dft", "energy_above_hull_meV_per_atom": 20}, "notes_on_the_results": {"notes": ["By their coarse meshes of k-points, the list's energies can be several meV off.", "Spins are opposed in all of the V–V pairs at 4.99 Å. The spins form alternating (111) layers, 3.6 Å apart. The pairs that Cl bridges at over 140° are V–Cl–V at 4.99 Å (180°), all opposed.", "This is the lowest state found from seven collinear starts. The list's distances and energies, per V, are from rougher runs with fewer k-points, on the structure relaxed from parallel spins. With the full k-points, and relaxed only where that promised a gain, this state lies 8.2 meV per V below parallel spins. Relaxing this order promised next to no gain, so its structure is the one to which the parallel start relaxed. The list leaves out further states, from −0.1 up.", "The electrons with a U may settle in several states, and this is the lowest that a search found in this cell."]}}